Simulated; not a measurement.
{"formula": "Ti4ZnBi", "space_group": "Cmmm", "property": "plasma frequency and Fermi velocity", "method": {"name": "r²SCAN", "program": "The DFT code and BoltzTraP2 26.3.1", "known_error": "In our tests on 28 metals, its plasma frequencies missed the measured ones by 13% in the median and were mostly too high, most of all in the magnets Fe and FeSn, at 1.7 and 2.6 times the measured."}, "notes": ["BoltzTraP2 interpolated the bands from 320 irreducible k-points. The sums over the Fermi surface are at 300 K, without spin–orbit coupling. The plasma frequency is Drude's, unscreened. All electrons are taken to have one mean free path λ, which isn't calculated. Correlations that make electrons heavier are left out.", "These are the figures of the magnetic order that is given, and can change much with that order."], "caution": "The crystal's structure or ground state is in some doubt; see the notes after the results.", "structure": {"cell": {"a": 4.838, "b": 9.448, "c": 4.695}, "sites": [["Ti", "4i", 0, 0.324, 0], ["Ti", "4j", 0, 0.1692, 0.5], ["Zn", "2a", 0, 0, 0], ["Bi", "2c", 0.5, 0, 0.5]], "relaxed_in": "r²SCAN", "starting_structure": "a calculated one from the Alexandria database"}, "values": {"plasma_frequency_eV": 3.15, "rms_fermi_velocity_1e5_m_per_s": 3.69, "resistivity_times_mean_free_path_1e-16_ohm_m2": 19.2, "lowest_plasma_frequency_eV": 2.45, "highest_plasma_frequency_eV": 3.52, "resistivity_times_mean_free_path_along_best_axis_1e-16_ohm_m2": 15.3, "resistivity_times_mean_free_path_along_worst_axis_1e-16_ohm_m2": 30.0}, "ground_state": {"method": "r²SCAN", "program": "dft", "energy_above_hull_meV_per_atom": 75, "magnetic_order": "antiferromagnetic"}, "notes_on_the_results": {"notes": ["The plasma frequency is 3.52 eV along a, 3.36 along c and 2.45 along b, with a root mean square of 3.15. On their own k-mesh, these sums have 0.50 states per eV and atom at the Fermi level.", "The resistivity times λ is 15.3 × 10⁻¹⁶ Ω m² along a, 17.5 along c and 30.0 along b, with a harmonic mean of 19.2.", "The remaining notes are on the crystal's structure and ground state.", "Only some starts reach its moments, and DFT often gives such a metal moments that the real one lacks, so this one's may not be real."]}, "run_times": {"this_property": ["r²SCAN single point with band energies, 3 runs (6 atoms, 900 k-points, spin-polarised): from 18 s (bands at 138 k-points) to 36 s (bands at 320 k-points) on 16 vCPUs (AMD EPYC), summing to 74 s.", "BoltzTraP2, band interpolation and Boltzmann transport, 2 runs (6 atoms, 8 bands): 6 s (138 irreducible k-points) and 6 s (320 irreducible k-points) on 4 vCPUs (AMD EPYC).", "Together these used 21 vCPU-minutes."]}}